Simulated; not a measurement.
{"defect": "interstitial H", "place": "1.8 Å into the amorphous HfO₂ from interface 1, amorphous HfO₂ under amorphous SiO₂", "stack": "amorphous HfO₂ on amorphous SiO₂", "series": ["interstitial H in a stack of amorphous HfO₂ on amorphous SiO₂, by its depth at interface 1, amorphous HfO₂ under amorphous SiO₂"], "model": "The clean cell has 225 atoms and is 11.0 × 11.0 Å in the plane. It repeats 12 Å of amorphous HfO₂ and 12 Å of amorphous SiO₂, with no vacuum. The periodic stack has 12 Å of amorphous HfO₂ and 12 Å of amorphous SiO₂, with two abrupt interfaces and no hydrogen. Both glasses were melted and quenched together, with walls to keep their cations from mixing, on the learned potential NEP89, and then annealed on the learned potential PET-MAD, while a restraint kept the layers from polarising along the normal. This one was chosen from 12 that r²SCAN relaxed, by their energies, gaps, built-in fields and odd coordinations. r²SCAN aged it by keeping whichever of 441 local disturbances lowered it, and relaxed its atoms and its period at a fixed area. It is one model of many possible local structures.", "method": "Plane-wave PAW DFT in our DFT code, with waves that fade out about a cutoff of 510 eV and end at 561, the one k-point (¼, ¼, ¼) and 0.01 eV of Gaussian smearing. The meta-GGA r²SCAN and the screened hybrid HSE06 each relaxed all the atoms, at a fixed lattice. The learned potential PET-MAD, which knows no charge, relaxed 124 starts near this site and proposed 32 forms. Rough neutral single points, and then the relaxed states' orbitals, suggested which charges could be stable with the Fermi level between about -0.8 and 6.7 eV on HSE06's scale below. No charge past ±4 was tried, nor past ±2 in a cell that differs from the clean one only by an O atom or an added H. r²SCAN relaxed the likeliest forms, and some that were built by rule, with the charge +1, 0 or −1. In each charge that it held, it also relaxed any new form among the lowest two that another learned potential found from those forms and 32 or more distortions. That search had two rounds, whose starts and forms are counted together, repeats included. The second had more and other distortions, and handed up to twice as many forms to r²SCAN. HSE06 relaxed the lowest of them and further starts, with the charge +1, 0 or −1. Each charge's lowest state was then solved again, in every functional, with a free spin and a search for lower electronic states. A charge counts only if it stays at the defect. Its periodic images are removed by this study's own solution of Komsa and Pasquarello's model, with a Gaussian charge and a fitted dipole between layers of calculated permittivity, lined up at the far atoms. As a check, HSE06 relaxed each state again in a cell of twice the area, without that search. A layer's band edges are calculated apart, in the same functional on a k-mesh, and lined up by the potential at its inner atoms. They are the bulk material's, and lack a thin layer's confinement, though a monolayer's are those of the lone sheet. A crystal's have r²SCAN's shift from spin–orbit coupling, which nothing else has, and a glass's lie in the tails of its bands. No energy has vibrations or temperature.", "known_errors": "Against 10 measured levels of dangling bonds at Si and SiC under SiO₂, HSE06 was 0.58 eV off on average (28% of the gap). That failed our check, as it did no better between like cases than predicting no change. On Si its +1/0 levels were on average 0.31 eV too low (28%), and its 0/−1 levels 0.13 eV too high (12%). On SiC those of a C adatom over a second-layer C, which may not be the measured centre, were 2.01 eV too high (62%). Against 46 measured levels of main-group defects in bulk crystals, placed in the middle of such stacks' channels, HSE06 gave a value for 43, and was 0.13 eV off on average (7% of the gap). That missed our marks, but beat predicting no change between like cases. Against 24 measured levels of transition metals placed likewise, HSE06 was 0.18 eV off on average (13% of the gap). That passed our check. Against 9 measured levels in insulators, which are less surely assigned, HSE06 gave a value for 7, and was 0.54 eV off on average (8% of the insulator's calculated gap), mostly too low. That missed our marks, but beat predicting no change between like cases. Against 36 measured valence offsets at insulators, HSE06 was 0.73 eV off on average (36% of their size), mostly too low. That missed our marks, but beat predicting no change between like cases. HSE06's isotropic hyperfine couplings were a median of 22% from 9 measured ones. That missed our marks, but beat predicting no change between like cases. This stack's HSE06 barrier for holes from amorphous HfO₂ into amorphous SiO₂, as a mean over its interfaces, is 0.37 eV (36%) under the median of 2 laboratories' measurements. A 4×4 k-mesh moved r²SCAN's formation energies of seven defects by up to 0.03 eV (about 1%) in a stack on Si that is 12 Å wide, and a Si vacancy's by 0.18 eV (about 5%) in one of 11 Å. The search for forms had one round unless the method says two, and it can miss a lower one, above all in a glass. After one round, a harder search put some charge over 0.1 eV lower in r²SCAN in 18 of 70 random defects, by 0.55 eV on average (19% of those formation energies) and up to 1.3. After two, a third round did so in 8 of 50 others, by 0.47 eV on average (23% of those formation energies) and up to 1.0. A state with fewer than two unpaired electrons had our DFT code's light search for lower electronic states, and its standard one lowered none of 180 such states. In 139 defects, VASP's r²SCAN levels on the same structures differed by 0.02 eV on average (0.8% of the first layer's HSE06 gap).", "notes": ["In charge +1 the atoms ended in different forms in HSE06 and r²SCAN, so part of their difference is one of structure.", "In HSE06's charge 0 the H is no atom or hydride, but still a proton on an anion, and each electron beyond charge +1 lies on the stack's own atoms beside it.", "In HSE06's charge 0 the atoms that have moved or rebonded reach nearly or right across the cell, so that form may need its own periodic images. ", "In charge +1 it lies 0.0 Å into the amorphous SiO₂ from interface 1, amorphous HfO₂ under amorphous SiO₂."], "conventions": "Edges, levels and orbitals count from each functional's own valence edge of amorphous HfO₂, where that layer comes nearest to the defect. A formation energy has the Fermi level there, and exchanges atoms with H₂ molecules. Atoms keep their numbers in the clean stack. The near atoms' places count from the defect's centre, with z across the layers. Each is at its periodic image nearest that, so a bond may cross the cell's edge. An IAO charge is an atom's charge in our DFT code's intrinsic atomic orbitals. A distortion includes any shift of whole layers against each other, which so small a cell can exaggerate.", "band_edges_eV": {"HSE06": {"amorphous HfO₂": {"valence": 0.0, "conduction": 5.55}, "amorphous SiO₂": {"valence": -0.8, "conduction": 6.67}}, "HISS": {"amorphous HfO₂": {"valence": 0.0, "conduction": 6.36}, "amorphous SiO₂": {"valence": -0.91, "conduction": 7.63}}, "TASK": {"amorphous HfO₂": {"valence": 0.0, "conduction": 5.32}, "amorphous SiO₂": {"valence": -0.82, "conduction": 7.68}}, "r²SCAN": {"amorphous HfO₂": {"valence": 0.0, "conduction": 4.44}, "amorphous SiO₂": {"valence": -0.72, "conduction": 5.64}}}, "lowest held charges as the Fermi level rises through the gap of amorphous HfO₂": {"HSE06": ["+1", "−1"], "HISS": ["+1", "−1"], "TASK": ["+1", "−1"], "r²SCAN": ["+1", "−1"]}, "charge_transition_levels": [{"charges": "+1/0", "eV": {"HSE06": 4.88, "HISS": 5.56, "TASK": 4.56, "r²SCAN": 4.02}, "against amorphous HfO₂": {"in the gap": ["HSE06", "HISS", "TASK", "r²SCAN"]}, "in_HSE06": {"both_charges_can_be_the_lowest": false, "mass_weighted_distortion_angstrom_root_u": 19.6, "note": "The two charges differ in their bonds, so the distortion and any relaxation energy include that rebonding, which may have a barrier.", "from the edges of amorphous HfO₂, eV": {"over_valence": 4.88, "under_conduction": 0.67}, "from the edges of amorphous SiO₂, eV": {"over_valence": 5.69, "under_conduction": 1.78}, "at the fixed atoms of charge 0": {"vertical_level_eV": 3.07, "relaxation_energy_eV": 1.82}}}, {"charges": "+1/−1", "eV": {"HSE06": 3.91, "HISS": 4.56, "TASK": 3.41, "r²SCAN": 3.07}, "against amorphous HfO₂": {"in the gap": ["HSE06", "HISS", "TASK", "r²SCAN"]}, "in_HSE06": {"both_charges_can_be_the_lowest": true, "mass_weighted_distortion_angstrom_root_u": 10.9, "note": "The two charges differ in their bonds, so the distortion and any relaxation energy include that rebonding, which may have a barrier.", "from the edges of amorphous HfO₂, eV": {"over_valence": 3.91, "under_conduction": 1.65}, "from the edges of amorphous SiO₂, eV": {"over_valence": 4.71, "under_conduction": 2.76}, "eV in a cell of twice the area": 3.89}}, {"charges": "0/−1", "eV": {"HSE06": 2.93, "HISS": 3.55, "TASK": 2.25, "r²SCAN": 2.12}, "against amorphous HfO₂": {"in the gap": ["HSE06", "HISS", "TASK", "r²SCAN"]}, "in_HSE06": {"both_charges_can_be_the_lowest": false, "mass_weighted_distortion_angstrom_root_u": 22.3, "note": "The two charges differ in their bonds, so the distortion and any relaxation energy include that rebonding, which may have a barrier.", "from the edges of amorphous HfO₂, eV": {"over_valence": 2.93, "under_conduction": 2.63}, "from the edges of amorphous SiO₂, eV": {"over_valence": 3.73, "under_conduction": 3.74}, "at the fixed atoms of charge −1": {"vertical_level_eV": 0.22, "relaxation_energy_eV": 2.71}}}], "U = E(q+1) + E(q−1) − 2E(q), in eV, by q": {"0": {"HSE06": -1.96, "HISS": -2.01, "TASK": -2.31, "r²SCAN": -1.9}}, "charge_states": [{"charge": "+1", "formation_energy_eV": {"HSE06": -3.19, "HISS": -3.8, "r²SCAN": -2.32}, "in_HSE06": {"net_spin_moment_mu_B": 0, "atoms": [{"atom": "H226", "bonds_angstrom": {"O210": 0.964}, "iao_charge": 0.43}], "new_bonds_angstrom": {"O210–H226": 0.96}, "largest_move_of_a_host_atom_angstrom": {"within 5 Å": 0.35, "beyond": 0.13}, "included_correction_for_periodic_images_eV": 0.06, "near_atoms_angstrom": {"O43": [-0.76, -0.37, -0.81], "O98": [2.02, -0.86, -0.73], "Hf19": [-1.75, -1.66, 0.51], "Hf14": [0.51, -1.9, -1.62], "Hf1": [-2.15, 1.44, -0.7], "O209": [-0.84, -1.34, 2.2], "O79": [-0.37, 2.19, -1.59], "O210": [-1.48, 2.42, 1.04], "O198": [-0.08, -3.04, 0.11], "O191": [2.71, 1.24, 0.86], "O47": [-3.12, -0.08, 0.25], "H226": [-1.62, 1.97, 1.88], "Hf35": [-0.36, 0.78, -3.09], "O164": [1.77, -0.66, 2.63], "Hf6": [2.86, 1.0, -1.45], "Si153": [3.01, -0.05, 1.8], "O160": [-0.72, -1.26, -3.26]}}, "change of HSE06's formation energy in a cell of twice the area, eV": -0.01, "higher_forms_without_the_electronic_search": {"HSE06": [{"eV_higher": 0.04, "net_spin_moment_mu_B": 0, "new_bonds_angstrom": {"Hf9–O100": 2.79, "Hf14–O50": 2.26, "Hf39–O105": 2.23, "O43–H226": 0.97}, "broken_bonds_angstrom": {"Hf9–O204": 2.91, "Hf11–O69": 3.13, "Hf20–O50": 2.92, "Hf28–O89": 3.23}}], "r²SCAN": [{"eV_higher": 0.11, "net_spin_moment_mu_B": 0, "new_bonds_angstrom": {"Hf9–O100": 2.7, "Hf14–O50": 2.27, "Hf39–O105": 2.17, "O98–H226": 0.97}, "broken_bonds_angstrom": {"Hf9–O204": 2.85, "Hf11–O69": 3.2, "Hf20–O50": 3.17, "Hf28–O89": 3.26}}, {"eV_higher": 0.17, "net_spin_moment_mu_B": 0, "new_bonds_angstrom": {"O98–H226": 0.97}}, {"eV_higher": 0.38, "net_spin_moment_mu_B": 0, "new_bonds_angstrom": {"O80–H226": 0.98}}, {"eV_higher": 0.42, "net_spin_moment_mu_B": 0, "new_bonds_angstrom": {"O79–H226": 0.97}}, {"eV_higher": 0.49, "net_spin_moment_mu_B": 0, "new_bonds_angstrom": {"Hf36–O88": 2.37, "Hf36–O179": 2.16, "O79–H226": 0.97}, "broken_bonds_angstrom": {"Hf36–O114": 3.38, "Hf36–O162": 3.33}}]}}, {"charge": "0", "formation_energy_eV": {"HSE06": 1.69, "HISS": 1.76, "r²SCAN": 1.7}, "in_HSE06": {"net_spin_moment_mu_B": 1, "atoms": [{"atom": "H226", "bonds_angstrom": {"O43": 0.967}, "iao_charge": 0.41}, {"atom": "Hf23", "bonds_angstrom": {"O161": 2.019, "O77": 2.06, "O193": 2.087, "O47": 2.108, "O180": 2.217, "O83": 2.359}, "iao_charge": 1.4, "iao_charge_in_the_clean_stack": 1.61}, {"atom": "Hf1", "bonds_angstrom": {"O210": 1.942, "O224": 1.984, "O215": 2.002, "O47": 2.036, "O161": 2.707, "O43": 2.819}, "iao_charge": 1.43, "iao_charge_in_the_clean_stack": 1.58}, {"atom": "O79", "bonds_angstrom": {"Hf35": 1.995, "Hf3": 2.053, "Hf6": 2.234}, "bond_angles_degrees": [100.6, 102.3, 124.1], "iao_charge": -0.75, "iao_charge_in_the_clean_stack": -0.74}, {"atom": "Hf2", "bonds_angstrom": {"O97": 2.028, "O103": 2.046, "O108": 2.055, "O120": 2.078, "O89": 2.136, "O211": 2.185}, "iao_charge": 1.54, "iao_charge_in_the_clean_stack": 1.54}, {"atom": "O105", "bonds_angstrom": {"Hf31": 2.052, "Hf39": 2.163, "Hf29": 2.243}, "bond_angles_degrees": [107.2, 110.7, 141.2], "iao_charge": -0.8, "iao_charge_in_the_clean_stack": -0.77}, {"atom": "Hf9", "bonds_angstrom": {"O160": 2.017, "O184": 2.049, "O56": 2.058, "O163": 2.098, "O113": 2.136, "O100": 2.6}, "iao_charge": 1.59, "iao_charge_in_the_clean_stack": 1.58}, {"atom": "O204", "bonds_angstrom": {"Hf12": 2.06, "Hf13": 2.061, "Hf11": 2.167}, "bond_angles_degrees": [90.7, 132.9, 133.1], "iao_charge": -0.77, "iao_charge_in_the_clean_stack": -0.78}], "new_bonds_angstrom": {"Hf1–O161": 2.71, "Hf6–O79": 2.23, "Hf9–O100": 2.6, "Hf14–O50": 2.24, "Hf20–O80": 2.75, "Hf39–O105": 2.16, "O43–H226": 0.97}, "broken_bonds_angstrom": {"Hf1–O79": 3.44, "Hf2–O105": 2.98, "Hf9–O204": 3.0, "Hf11–O69": 3.13, "Hf17–O78": 2.87, "Hf20–O50": 2.84, "Hf28–O89": 3.31}, "largest_move_of_a_host_atom_angstrom": {"within 5 Å": 0.87, "beyond": 0.72}, "hirshfeld_spins": {"Hf23": 0.33, "Hf1": 0.29, "Hf33": 0.1}, "hyperfine_couplings_MHz": [{"atom": "Hf23", "isotope": "Hf-177", "isotropic": 156.8, "principal_values": [143.0, 152.9, 174.4]}, {"atom": "Hf1", "isotope": "Hf-177", "isotropic": 111.7, "principal_values": [96.4, 101.8, 136.9]}, {"atom": "O77", "isotope": "O-17", "isotropic": -10.8, "principal_values": [-22.8, -4.8, -4.7]}, {"atom": "O215", "isotope": "O-17", "isotropic": -11.8, "principal_values": [-21.8, -7.0, -6.5]}], "localised_orbitals": [{"eV": 3.58, "spin": "up", "filling": 1.0, "share_on_the_near_atoms": 0.35, "largest_shares": {"Hf23": 0.26, "Hf1": 0.23, "O77": 0.09, "O47": 0.07}}], "included_correction_for_periodic_images_eV": 0.0, "near_atoms_angstrom": {"H226": [0.0, 0.0, 0.0], "O43": [-0.66, -0.43, -0.56], "O98": [1.87, -0.64, -0.84], "O79": [0.53, 1.95, -1.56], "Hf14": [0.56, -2.12, -1.47], "Hf19": [-1.94, -1.88, 0.51], "O209": [-0.81, -1.67, 2.11], "O210": [-1.39, 2.57, 0.67], "Hf35": [-0.3, 0.74, -2.91], "O191": [2.53, 1.39, 0.93], "Hf1": [-2.67, 1.53, -0.36], "O164": [1.72, -0.58, 2.62], "O47": [-3.16, -0.28, 0.43], "O198": [-0.37, -3.26, 0.05], "Hf6": [2.63, 1.19, -1.57], "O160": [-0.69, -1.27, -3.0], "Si153": [2.93, 0.08, 1.76], "O224": [-2.25, 1.26, -2.28], "O100": [-2.47, -2.73, -1.38], "O180": [3.8, -0.91, 0.81], "Hf3": [0.8, 3.97, -1.83], "O77": [4.64, 1.29, -0.7], "O108": [-0.89, 1.85, -4.45], "Hf9": [-2.29, -2.11, -3.9], "O215": [-3.82, 3.13, -0.73], "O161": [-4.53, 1.63, 1.6], "O120": [1.35, 3.41, -3.75], "Hf23": [-5.23, 0.08, 0.52], "O193": [-5.31, -1.62, -0.69], "O184": [-2.84, -0.36, -4.82], "O83": [-4.98, -1.19, 2.5], "O163": [-4.27, -2.66, -3.47], "O56": [-2.07, -4.11, -4.33], "O113": [-1.3, -2.23, -5.78], "Hf2": [-0.1, 3.58, -5.22], "O211": [-2.24, 4.01, -5.09], "O103": [1.38, 2.79, -6.4], "O97": [0.11, -5.47, -4.71], "Hf13": [-2.82, -1.02, -6.78], "Hf29": [-0.84, -4.31, -6.07], "Hf11": [5.33, -2.99, -5.04], "O204": [-3.96, -2.68, -6.33], "O89": [-0.86, 3.54, -7.22], "Hf39": [2.62, -4.37, -6.86], "O105": [0.75, -5.39, -7.23], "Hf31": [1.06, 3.87, -8.27], "Hf12": [-4.38, -4.41, -7.36]}}, "higher_forms_without_the_electronic_search": {"r²SCAN": [{"eV_higher": 0.29, "net_spin_moment_mu_B": 1, "new_bonds_angstrom": {"Hf9–O100": 2.49, "Hf14–O50": 2.26, "Hf39–O105": 2.21, "O43–H226": 0.97}, "broken_bonds_angstrom": {"Hf9–O204": 3.02, "Hf11–O69": 3.08, "Hf20–O50": 2.83, "Hf28–O89": 3.25}}, {"eV_higher": 0.85, "net_spin_moment_mu_B": 1, "new_bonds_angstrom": {"Hf3–H226": 2.21, "Hf36–H226": 2.0}}]}}, {"charge": "−1", "formation_energy_eV": {"HSE06": 4.62, "HISS": 5.31, "r²SCAN": 3.81}, "in_HSE06": {"net_spin_moment_mu_B": 0, "atoms": [{"atom": "H226", "bonds_angstrom": {"Hf36": 1.832, "Hf3": 1.892}, "bond_angles_degrees": [124.7], "iao_charge": -0.19}], "new_bonds_angstrom": {"Hf3–H226": 1.89, "Hf36–H226": 1.83, "O44–Si136": 1.97}, "largest_move_of_a_host_atom_angstrom": {"within 5 Å": 0.54, "beyond": 0.45}, "localised_orbitals": [{"eV": 0.73, "spin": "both", "filling": 1.0, "share_on_the_near_atoms": 0.87, "largest_shares": {"H226": 0.34, "O210": 0.14, "O80": 0.1, "O114": 0.08}}], "included_correction_for_periodic_images_eV": 0.02, "near_atoms_angstrom": {"O43": [-0.75, -0.32, -0.8], "O98": [2.04, -0.81, -0.71], "Hf19": [-1.75, -1.62, 0.49], "Hf14": [0.51, -1.81, -1.64], "Hf1": [-2.09, 1.54, -0.59], "O79": [-0.33, 2.15, -1.66], "O209": [-0.79, -1.55, 2.18], "O198": [-0.05, -2.92, 0.04], "O164": [1.66, -0.42, 2.61], "O47": [-3.12, -0.04, 0.26], "O191": [2.8, 1.28, 0.87], "Hf35": [-0.38, 0.81, -3.12], "O210": [-1.71, 2.58, 1.02], "H226": [0.19, 3.3, 0.02], "Hf6": [2.88, 1.03, -1.45], "Si153": [3.02, 0.01, 1.85], "O160": [-0.74, -1.23, -3.28], "Hf3": [0.65, 3.96, -1.69], "Hf36": [-0.73, 4.25, 1.28]}}, "change of HSE06's formation energy in a cell of twice the area, eV": -0.04, "higher_forms_without_the_electronic_search": {"HSE06": [{"eV_higher": 0.07, "net_spin_moment_mu_B": 0, "new_bonds_angstrom": {"Hf1–H226": 2.09, "Hf3–H226": 2.06, "Hf36–H226": 1.97, "O44–Si136": 1.96}}], "r²SCAN": [{"eV_higher": 0.04, "net_spin_moment_mu_B": 0, "new_bonds_angstrom": {"Hf1–H226": 2.09, "Hf3–H226": 2.06, "Hf36–H226": 1.97, "O44–Si136": 1.96}}, {"eV_higher": 0.15, "net_spin_moment_mu_B": 0, "new_bonds_angstrom": {"Hf6–H226": 1.83, "Hf35–H226": 1.91}}, {"eV_higher": 0.6, "net_spin_moment_mu_B": 0, "new_bonds_angstrom": {"Hf1–H226": 2.02, "Hf36–O88": 2.69, "Hf36–O179": 2.18, "Hf36–H226": 1.95}, "broken_bonds_angstrom": {"Hf36–O114": 3.39, "Hf36–O162": 3.21}}, {"eV_higher": 1.71, "net_spin_moment_mu_B": 0, "new_bonds_angstrom": {"Hf6–O79": 2.24, "Hf9–O100": 2.46, "Hf14–O50": 2.19, "Hf20–O80": 2.79, "Hf39–O105": 2.19, "O43–H226": 0.97}, "broken_bonds_angstrom": {"Hf1–O79": 3.35, "Hf2–O105": 2.85, "Hf9–O204": 3.09, "Hf11–O69": 3.2, "Hf17–O78": 2.88, "Hf20–O50": 3.0, "Hf28–O89": 3.27, "Hf33–O106": 2.95}}, {"eV_higher": 2.77, "net_spin_moment_mu_B": 0, "new_bonds_angstrom": {"Hf9–O100": 2.41, "Hf14–O50": 2.25, "Hf39–O105": 2.19, "O43–H226": 0.97}, "broken_bonds_angstrom": {"Hf2–O105": 2.94, "Hf9–O204": 3.02, "Hf11–O69": 3.01, "Hf28–O89": 3.27}}]}}], "agreement_of_the_functionals": {"formation_energies_of_one_sign": "3 of 3"}, "run_times": ["r²SCAN relaxation in our DFT code (225 atoms): 109 s on 16 vCPUs (AMD EPYC).", "search of the defect's forms with the learned potential PET-MAD, 2 runs (226 atoms): 685 to 737 s each on 16 vCPUs (AMD EPYC).", "r²SCAN single point with a search for lower states in our DFT code (225 atoms): 203 s on 16 vCPUs (AMD EPYC).", "r²SCAN rough single points on the proposed forms in our DFT code, 6 runs (226 atoms): 123 to 267 s each on 16 vCPUs (AMD EPYC, AMD EPYC 9755, Intel Xeon).", "r²SCAN relaxation in our DFT code, 28 runs (225 to 226 atoms): 13 to 29 s each on one H100.", "relaxations with a learned potential, and not DFT, 6 runs (226 atoms): 9 to 22 s each on one shared H100.", "r²SCAN single point with a search for lower states in our DFT code, 4 runs (226 atoms): 15 to 17 s each on one H100.", "HSE06 relaxation in our DFT code (225 atoms): 633 s on 16 vCPUs (AMD EPYC).", "HSE06 single point with a search for lower states in our DFT code (225 atoms): 48 s on one H200.", "HSE06 relaxation in our DFT code, 9 runs (226 to 451 atoms): 18 to 172 s each on one H100.", "HSE06 single point with a search for lower states in our DFT code, 5 runs (226 atoms): 47 to 50 s each on one H100.", "HISS single point with a search for lower states in our DFT code, 3 runs (226 atoms): 63 to 67 s each on one H100.", "HISS single point with a search for lower states in our DFT code (225 atoms): 75 s on one H200.", "TASK single point with a search for lower states in our DFT code, 3 runs (226 atoms): 15 to 16 s each on one H100.", "TASK single point with a search for lower states in our DFT code (225 atoms): 191 s on 16 vCPUs (AMD EPYC)."]}